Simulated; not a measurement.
{"formula": "Mg2GaPN4", "space_group": "Pmn2_1", "property": "electric field gradients and quadrupole couplings", "method": {"name": "r²SCAN", "program": "dft", "known_error": "In our tests on 74 crystals, 83 quadrupole couplings of various elements lay typically 10% from the measured ones, and within 25% four times in five, though small ones can be far off."}, "notes": ["The gradients are for atoms at rest. Vzz is the tensor's principal value of largest size. A coupling is the size of eQVzz/h, for the isotope's tabulated quadrupole moment Q (Stone, IAEA, INDC(NDS)-0833, 2021). A site's number counts its element's sites in the structure's order.", "The remaining notes are on the crystal's structure and ground state.", "The gap in r²SCAN is typically 20 to 30% too narrow, by our tests."], "caution": "Some of these results are doubtful; see the notes after them.", "values": {"sites": {"Mg": {"Vzz_1e21_V_per_m2": -1.4, "asymmetry": 0.35, "isotope": "25Mg", "quadrupole_coupling_size_MHz": 6.72, "highest_NQR_line_MHz": 1.97}, "Ga": {"Vzz_1e21_V_per_m2": -3.3, "asymmetry": 0.99, "isotope": "69Ga", "quadrupole_coupling_size_MHz": 13.6, "highest_NQR_line_MHz": 7.85}, "P": {"Vzz_1e21_V_per_m2": -0.87, "asymmetry": 0.31}, "N1": {"Vzz_1e21_V_per_m2": -5.12, "asymmetry": 0.87, "isotope": "14N", "quadrupole_coupling_size_MHz": 2.53, "highest_NQR_line_MHz": 2.45}, "N2": {"Vzz_1e21_V_per_m2": -5.06, "asymmetry": 0.88, "isotope": "14N", "quadrupole_coupling_size_MHz": 2.5, "highest_NQR_line_MHz": 2.42}, "N3": {"Vzz_1e21_V_per_m2": 4.97, "asymmetry": 0.65, "isotope": "14N", "quadrupole_coupling_size_MHz": 2.46, "highest_NQR_line_MHz": 2.24}}}, "structure": {"cell": {"a": 6.143, "b": 5.634, "c": 5.075}, "sites": [["Mg", "4b", 0.248, 0.1709, 0], ["Ga", "2a", 0, 0.3542, 0.4932], ["P", "2a", 0, 0.6643, 0.9903], ["N", "2a", 0, 0.3924, 0.1111], ["N", "2a", 0, 0.6552, 0.667], ["N", "4b", 0.2225, 0.8126, 0.089]], "relaxed_in": "r²SCAN", "starting_structure": "a calculated one from the Alexandria database"}, "ground_state": {"method": "r²SCAN", "program": "dft", "energy_above_hull_meV_per_atom": 35, "magnetic_order": "none"}, "notes_on_the_results": {"notes": ["By Löwdin's projections, Ga's p orbital along the axis of Vzz holds 0.54 electrons, and the two across it 0.52 each on average. These counts move charge from anions to cations, so they compare only between sites with like neighbours, and to about 0.03 electron. So small an imbalance says little about the gradient.", "Where the asymmetry is near 1, Vzz's sign and axis say little."]}, "run_times": {"this_property": ["r²SCAN single point with electric field gradients (16 atoms, 240 k-points): 10 s on 4 vCPUs (AMD EPYC).", "r²SCAN single point (16 atoms, 240 k-points): 15 s on 4 vCPUs (AMD EPYC).", "Together these used 1.7 vCPU-minutes."]}}